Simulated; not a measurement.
{"formula": "C20H14ClNO3", "space_group": "P-1", "property": "Bader charges", "method": {"name": "r²SCAN+rVV10, with Bader's analysis of the density", "program": "our DFT code", "known_error": "In our tests on over 100 crystals, our DFT code's and VASP's mean charges of an element differed by 0.01 e in the median, and by about 0.3 e at most, in perchlorates, where our DFT code's match a calculation with all the electrons."}, "notes": ["Sites are numbered by element in the order of the structure's list, and are given only where an element's atoms differ by 0.05 e or more.", "A Bader charge is not an oxidation state: in a salt it's usually smaller, and in an alloy it also counts how the atoms share the space.", "Our own script averages the atoms' charges, and gives any maximum of the density on a bond between two like atoms of a non-metal or metalloid to those atoms.", "The remaining notes are on the crystal's structure and ground state.", "In a crystal of molecules, the gap in r²SCAN+rVV10 was typically 35 to 45% narrower than by G₀W₀ in our tests."], "caution": "The crystal's structure or ground state is in some doubt; see the notes after the results.", "values": {"mean_charges_e": {"C": 0.16, "H": 0.14, "O": -1.2, "N": -1.33, "Cl": -0.26}, "charges_of_unlike_sites_e": {"C1": 0.04, "C2": 0.43, "C3": 0.03, "C4": 0.01, "C5": 0.44, "C6": -0.04, "C7": -0.05, "C8": 0.61, "C9": 0.0, "C10": -0.01, "C11": -0.01, "C12": -0.03, "C13": 0.02, "C14": -0.01, "C15": 0.41, "C16": 1.58, "C17": -0.04, "C18": -0.04, "C19": -0.03, "C20": -0.03, "H1": 0.04, "H2": 0.49, "H3": 0.06, "H4": 0.64, "H5": 0.08, "H6": 0.08, "H7": 0.05, "H8": 0.05, "H9": 0.05, "H10": 0.06, "H11": 0.09, "H12": 0.07, "H13": 0.05, "H14": 0.1, "O1": -1.21, "O2": -1.24, "O3": -1.14}, "mean_basin_volumes_Å3": {"C": 9.9, "H": 6.1, "O": 16.3, "N": 13.3, "Cl": 31.0}}, "structure": {"cell": {"a": 6.724, "b": 8.624, "c": 14.262, "alpha": 94.5, "beta": 100.71, "gamma": 107.56}, "sites": [["C", "2i", -0.0214, 0.0086, 0.2383], ["C", "2i", 0.0436, 0.1647, 0.1119], ["C", "2i", 0.0826, 0.8881, 0.8222], ["C", "2i", 0.1591, 0.9601, 0.2367], ["C", "2i", 0.1836, 0.2843, 0.9954], ["C", "2i", 0.2251, 0.7323, 0.4956], ["C", "2i", 0.1935, 0.6121, 0.4182], ["C", "2i", 0.2193, 0.3724, 0.919], ["C", "2i", 0.2281, 0.1187, 0.1083], ["C", "2i", 0.2852, 0.0168, 0.1721], ["C", "2i", 0.3186, 0.1968, 0.0335], ["C", "2i", 0.4312, 0.8226, 0.5456], ["C", "2i", 0.4007, 0.3767, 0.8826], ["C", "2i", 0.3682, 0.5805, 0.3914], ["C", "2i", 0.3363, 0.451, 0.3089], ["C", "2i", 0.4372, 0.4675, 0.802], ["C", "2i", 0.4253, 0.3291, 0.5575], ["C", "2i", 0.3936, 0.2076, 0.4814], ["C", "2i", 0.4986, 0.2012, 0.9959], ["C", "2i", 0.4613, 0.7082, 0.0778], ["H", "2i", 0.0891, 0.7561, 0.5169], ["H", "2i", 0.0694, 0.6599, 0.9571], ["H", "2i", 0.0324, 0.5417, 0.3788], ["H", "2i", 0.1329, 0.4952, 0.8272], ["H", "2i", 0.22, 0.8497, 0.8171], ["H", "2i", 0.1977, 0.8786, 0.2859], ["H", "2i", 0.1699, 0.3729, 0.2873], ["H", "2i", 0.2902, 0.3564, 0.5776], ["H", "2i", 0.2328, 0.1368, 0.4422], ["H", "2i", 0.4557, 0.9165, 0.6056], ["H", "2i", 0.3226, 0.7006, 0.1078], ["H", "2i", 0.4258, 0.9804, 0.1712], ["H", "2i", 0.397, 0.8665, 0.9765], ["H", "2i", 0.561, 0.6242, 0.6751], ["O", "2i", 0.0804, 0.4488, 0.8836], ["O", "2i", 0.311, 0.5334, 0.7618], ["O", "2i", 0.3818, 0.5279, 0.2243], ["N", "2i", 0.0178, 0.2628, 0.0422], ["Cl", "2i", 0.1748, 0.0643, 0.6791]], "relaxed_in": "r²SCAN+rVV10", "starting_structure": "a measured one from the Crystallography Open Database"}, "ground_state": {"method": "r²SCAN+rVV10", "program": "our DFT code", "energy_above_hull_meV_per_atom": 223, "magnetic_order": "none"}, "notes_on_the_results": {"notes": ["The remaining notes are on the crystal's structure and ground state.", "The crystal's relaxation moved far from the starting structure.", "Its volume ends 7% smaller than in the measured structure from which it began. The calculation leaves out thermal and zero-point expansion."]}, "run_times": {"this_property": ["Our DFT code, r²SCAN+rVV10 single point with Bader charges (78 atoms, 64 k-points): 84 s on 16 vCPUs (Intel Xeon)."]}}